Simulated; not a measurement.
{"formula": "Bi2Cu2ZrO4Se2", "space_group": "I4/mmm", "property": "refractive index and optical absorption", "method": {"name": "r²SCAN with spin–orbit coupling, by independent particles, with the shift that would give HSE06's gap without the coupling, and without excitons, local fields or phonons", "program": "dft", "known_error": "In our tests it missed 15 measured gaps of compounds of Tl, Pb or Bi by 0.4 eV on average, mostly too low, and eight refractive indices were 4% too high."}, "notes": ["Each transition is smeared by 0.1 eV, which limits how well an onset is placed.", "The remaining notes are on the crystal's structure and ground state.", "r²SCAN binds monovalent Cu in oxides too weakly against divalent Cu and the metal, by about 0.1 eV for each Cu atom in our test against measurement. So it makes Cu₂O unstable against CuO and Cu, though the real one is stable.", "The ground state's two gaps alone don't show whether spin–orbit coupling has inverted the bands.", "r²SCAN puts Cu's and Ag's filled d levels too high, so such a compound's gap is typically 0.8 to 1.5 eV too narrow, and can close.", "With spin–orbit coupling a gap in r²SCAN is usually too narrow, unless the bands are inverted, so it needn't be nearer the real one than the gap without."], "caution": "Some of these results are doubtful; see the notes after them.", "values": {"refractive_index_at_long_wavelengths": 3.37, "electronic_permittivity": 11.4, "refractive_index_at_589_nm": 3.46, "refractive_index_at_589_nm_by_polarisation": {"across c": 3.24, "along c": 4.06}, "birefringence_at_long_wavelengths": 0.029, "birefringence_at_589_nm": 0.812, "abbe_number": null, "onset_of_direct_absorption_at_1_per_μm_eV": 1.19, "onset_above_band_gap_eV": 0.3, "onset_of_direct_absorption_at_10_per_μm_eV": 1.77, "direct_absorption_at_589_nm_per_μm": 30, "efficiency_of_an_ideal_solar_cell_0.5_μm_thick_by_direct_absorption_percent": 21.9}, "structure": {"cell": {"a": 3.771, "c": 23.832}, "sites": [["Bi", "4e", 0, 0, 0.3927], ["Cu", "4d", 0, 0.5, 0.25], ["Zr", "2a", 0, 0, 0], ["O", "8g", 0, 0.5, 0.0522], ["Se", "4e", 0, 0, 0.1815]], "relaxed_in": "r²SCAN", "starting_structure": "a calculated one from the Alexandria database"}, "ground_state": {"method": "r²SCAN", "program": "dft", "energy_above_hull_meV_per_atom": 52, "magnetic_order": "none"}, "notes_on_the_results": {"notes": ["Every transition is moved up by 0.60 eV, which without the coupling would make the least direct gap 1.49 eV, as in HSE06. The coupling narrows r²SCAN's least direct gap by 0.38 eV, to 0.50 eV, which the shift makes 1.11 eV. It narrows r²SCAN's band gap by 0.26 eV, and the same change turns the 1.15 eV in HSE06 into 0.89 eV.", "The absorption at 589 nm is rough: near that height above the edge, a sum on this k-mesh without the coupling is up to 20% off the converged absorption. The absorption that is given below without the coupling is the converged one.", "Some polarisation reaches 1 per μm at 1.15 eV, and at 1.52 eV all of them do, a spread of 0.38 eV. By axis, it is first reached at 1.15 eV across c and 1.52 eV along c.", "Up to 8 eV, the mean ε₂, smoothed by 0.1 eV, has peaks of 11 at 2.0 eV, 10 at 2.8 eV and 10 at 5.6 eV.", "Light of 589 nm lies above the direct gap, so the index there is the real part of a complex one, which we haven't tested and which can change fast with the wavelength. The mean index doesn't rise from 656 nm to 486, where it is 4.48 and 3.42, so it has no Abbe number.", "Sunlight (AM1.5G) offers 52.1 mA/cm² above the band gap of 0.89 eV, of which a film 500 nm thick on a mirror, with no reflection at its front, absorbs 40.1 by direct transitions. With only the radiative loss of a perfect absorber with that gap, a film's efficiency would be 21.9%. That is as uncertain as the absorption near the edge.", "Without the coupling, by the same functional and shift, absorption would reach 1 per μm at 1.52 eV, which is 0.37 eV above its band gap of 1.15 eV; the spread between polarisations would be 0.41 eV; at 589 nm the absorption would be 8.1 per μm and the index 3.90; a film's efficiency would be 21.4%.", "The shift exceeds the unshifted direct gap with the coupling, so the strength of the absorption near the edge is uncertain."]}, "run_times": {"this_property": ["r²SCAN single point, 2 runs (11 atoms): 8 s (49 k-points) and 15 s (256 k-points) on 4 vCPUs (Intel Xeon).", "HSE06 single point with band energies (11 atoms, 147 k-points, bands at 4 k-points): 38 s on 16 vCPUs (Intel Xeon).", "r²SCAN+SOC single point with band energies (11 atoms, 100 k-points, with a search for the band edges over many further k-points): 14 s on 16 vCPUs (Intel Xeon).", "r²SCAN+SOC ground state and band symmetries (11 atoms, 8×8×8 k-mesh): 1.7 min on 16 vCPUs (Intel Xeon).", "r²SCAN+SOC single point with independent-particle optics (11 atoms, 144 k-points, 9,216-point k-mesh for the optics, 218 bands): 17 min on 16 vCPUs (Intel Xeon).", "r²SCAN single point with independent-particle optics (11 atoms, 144 k-points, 9,216-point k-mesh for the optics, 109 bands): 2.2 min on 16 vCPUs (Intel Xeon).", "r²SCAN single point with independent-particle optics (11 atoms, 200 k-points, 109 bands, k·p interpolation between the k-points): 72 s on 4 vCPUs (Intel Xeon).", "Together these used 5.8 vCPU-hours."]}}